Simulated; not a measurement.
{"formula": "SrN", "space_group": "C2/m", "property": "a calculation that gave no result", "of": {"calculation": "spin-polarised G₀W₀", "settings": {"start": "r²SCAN"}}, "method": {"name": "spin-polarised G₀W₀, for the crystal as relaxed in r²SCAN", "program": "VASP 6.6.1"}, "notes": ["The remaining notes are on the crystal's structure and ground state.", "r²SCAN can choose the wrong magnetic order, or give one to a crystal that really has none."], "caution": "The crystal's structure or ground state is in some doubt; see the notes after the results.", "structure": {"cell": {"a": 13.492, "b": 3.79, "c": 6.705, "beta": 94.38}, "sites": [["Sr", "4i", 0.144, 0, 0.4115], ["Sr", "4i", 0.346, 0, 0.1121], ["N", "4i", 0.2545, 0, 0.7516], ["N", "4i", 0.4781, 0, 0.4156]], "relaxed_in": "r²SCAN", "starting_structure": "a measured one from the Crystallography Open Database"}, "ground_state": {"method": "r²SCAN", "program": "our DFT code", "energy_above_hull_meV_per_atom": 0, "magnetic_order": "antiferromagnetic"}, "notes_on_the_results": {"notes": ["In so large a cell the basis's effect is found with parallel spins, and with those r²SCAN+U left no gap.", "The remaining notes are on the crystal's structure and ground state.", "Where a spin is spread over several atoms, as here, the gap in r²SCAN was typically about half of HSE06's in our tests."]}, "run_times": {"this_calculation": ["VASP, G₀W₀@r²SCAN quasiparticle energies with their ground state (16 atoms, 4 k-points, 832 bands, 100 eV screening cutoff, spin-polarised): 8.4 min on 16 vCPUs (AMD EPYC).", "VASP, G₀W₀@r²SCAN quasiparticle energies with their ground state (16 atoms, 2×2×2 k-mesh, 832 bands, 100 eV screening cutoff, spin-polarised): 15 min on 32 vCPUs (Intel Xeon).", "VASP, ground state for G₀W₀, unfinished, 2 runs (8 atoms, 3 k-points): 46 to 99 s each on 16 vCPUs (AMD EPYC).", "Together these used 11 vCPU-hours."]}}